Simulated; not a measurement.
{"material": "I4/mmm WSi₂(101) on C2/c Cu₆Sn₅(001)", "family": "joints between two conductors", "design": {"substrate": "Cu6Sn5", "film": "WSi2", "fit": 1}, "method": "One abrupt interface between two stoichiometric slabs in vacuum, at 0 K, with the film strained to the substrate. Indices are on the axes of each space group's standard setting. Each crystal was relaxed beforehand in r²SCAN+rVV10 in VASP. The learned potential PET-MAD ranked its faces and endings, and with D3 chose the arrangement, and but for magnetic metals and some other magnets set the film's thinning and inner displacements and each slab's far face, which DFT holds as they are. r²SCAN+rVV10 in our DFT code (PAW, 480 eV, dipole correction) relaxed up to 6 Å on each side of the interface, and the same atoms of each slab alone, for up to three pairs of endings. The values are those of the pair with the highest work of separation less the cost of its two cuts, which is the potential's less what the bare slabs gain in DFT.", "check_against_measurements": {"summary": "The works were compared with published values for 30 pairs. The 6 pairs of solid elements, whose values rest on estimated surface energies, were 0.27 J/m² off (root mean square), but the 24 of a metal on a carbide, nitride or boride, mostly measured as liquid drops and then raised by 28% (the median by which the solid metals' calculated surface energies exceed their liquids' measured surface tensions), were 1.3 J/m² too high on average, and their differences hardly beat predicting none (1.15 against 1.26 J/m²). The work functions of 41 faces, nearly all of elements, were 0.31 eV off, and 0.11 eV too low on average. Works between other compounds, and the distance, are unchecked. About a fifth of the library was added after this comparison: most of its magnets, ordered alloys and semimetals, every crystal of over 24 atoms, and those with Pr, Nd or a noble gas.", "properties": {"work of separation": {"bar": "missed, with an error in a change of 1.18 J/m², against a bar of 0.45 and 1.44 for predicting no change", "least_change_taken_as_resolved": "1.45 J/m²"}, "contact potential": {"bar": "missed, with an error in a change of 0.41 eV, against a bar of 0.30 and 0.82 for predicting no change", "least_change_taken_as_resolved": "0.45 eV"}}}, "warnings": ["Nothing tests how far the two crystals would react in time, or whether this interface could be grown. Other faces, endings or oxygen contents can give very different values."], "caution": "Some of these results are doubtful; see the notes after them.", "substrate": {"formula": "Cu6Sn5", "space_group": "C2/c", "lattice_lengths_A": [10.944, 7.237, 9.824], "face": "(001)", "cells_in_the_ending": 1, "outer_planes_before_relaxing": "Cu, Sn at 0.3 Å, Cu at 0.9 Å, CuSn at 1.4 Å", "on_the_relaxed_bare_face": "each element's outermost atom lies at a depth of 0.0 Å for Cu and 0.0 Å for Sn", "bare_work_function_eV": 4.58}, "film": {"formula": "WSi2", "space_group": "I4/mmm", "lattice_lengths_A": [3.204, 3.204, 7.795], "face": "(101)", "cells_in_the_ending": 1, "outer_planes_before_relaxing": "Si, W at 1.0 Å, Si at 2.0 Å, Si at 3.0 Å", "on_the_relaxed_bare_face": "each element's outermost atom lies at a depth of 0.0 Å for Si and 1.0 Å for W", "note": "The lattice lengths are the unstrained crystal's, and the bare levels the strained film's.", "bare_work_function_eV": 5.22}, "fit": "6 cells of WSi₂(101) on 2 of Cu₆Sn₅(001), with [010] along [1-10], in 79.2 Å² and 138 atoms; the film is strained by +2.5% and −4.6% in the plane and +0.6% along its normal", "values": {"work_of_separation_J_per_m2": 2.2, "shortest_distance_across_A": 2.34, "contact_potential_eV": 0.65}, "standard_errors": {}, "definitions": {"work_of_separation_J_per_m2": "The energy to part the interface into two relaxed slabs, with the film still strained.", "shortest_distance_across_A": "The shortest distance between an atom of the substrate and one of the film.", "contact_potential_eV": "The film's work function less the substrate's, on the bare faces that join."}, "search": ["the learned potential PET-MAD, with D3's dispersion, relaxed 48 placings of 3 pairs of endings, and has a work of separation of 2.55 J/m² for this one", "Cu₆Sn₅ ends, before relaxing and in one cell of its face, in Cu, Sn at 0.3 Å, Cu at 0.9 Å, CuSn at 1.4 Å", "WSi₂ ends, before relaxing and in one cell of its face, in Si, W at 1.0 Å, Si at 2.0 Å, Si at 3.0 Å"], "other_endings": ["in the same DFT with Cu₆Sn₅ ending in Cu, CuSn at 0.9 Å, Sn at 1.3 Å, Cu at 2.1 Å, which ranks 0.24 J/m² behind: contact potential +0.73 eV and work of separation 2.00 J/m², with a bare work function of 4.49 eV for Cu₆Sn₅ and Si–Cu nearest across (its joined cell's furthest atom, of Cu, moved 1.17 Å; less sure, for a rearranged bare slab)", "in the same DFT with Cu₆Sn₅ ending in CuSn, Sn at 0.6 Å, Cu at 1.3 Å, Sn at 1.7 Å, which ranks 0.35 J/m² behind: contact potential +0.67 eV and work of separation 1.85 J/m², with a bare work function of 4.55 eV for Cu₆Sn₅ and Si–Cu nearest across (its joined cell's furthest atom, of Cu, moved 2.57 Å; less sure, for a rearranged joined cell)"], "bonding": "shortest distance across 2.34 Å (Si–Cu, the film's atom first); contacts within 1.17 times their covalent radii and 0.7 Å of both atoms' shortest: Si–Cu 13.9 per nm² at 2.34–2.82 Å, W–Cu 7.6 per nm² at 2.56–2.96 Å, Si–Sn 6.3 per nm² at 2.66–2.91 Å, W–Sn 3.8 per nm² at 2.91–3.09 Å", "structure": {"cell_A": [[6.56, 0.0, 0.0], [-1.423, 12.073, 0.0], [0.0, 0.0, 40.32]], "symbols": "Sn Cu Sn Cu Sn Cu Cu Sn Cu Sn Cu Sn Cu Sn Cu Sn Cu Cu Sn Cu Sn Cu Sn Cu Sn Cu Sn Cu Cu Sn Cu Sn Cu Sn Cu Sn Cu Sn Cu Cu Sn Cu Sn Cu Sn Cu Sn Cu Sn Cu Cu Sn Cu Sn Cu Sn Cu Sn Cu Sn Cu Cu Sn Cu Sn Cu Si W Si Si W Si Si W Si Si W Si Si W Si Si W Si Si W Si Si W Si Si W Si Si W Si Si W Si Si W Si Si W Si Si W Si Si W Si Si W Si Si W Si Si W Si Si W Si Si W Si Si W Si Si W Si Si W Si Si W Si", "substrate_atoms": 66, "positions_from_the_learned_potential_A": [[1.59, 3.8, 7.38], [1.85, 1.24, 7.84], [4.8, 4.57, 7.75], [2.46, 5.97, 8.64], [4.26, 1.53, 8.76], [0.4, 4.87, 9.57], [2.18, 0.04, 10.02], [0.67, 2.22, 9.98], [4.99, 3.56, 10.43], [2.64, 4.69, 11.0], [3.13, 2.07, 11.3], [-0.38, 5.51, 12.12], [1.22, 0.81, 12.37], [5.41, 2.18, 12.65], [1.91, 5.57, 13.42], [2.38, 2.92, 13.75], [0.01, 4.13, 14.34], [0.27, 1.59, 14.8], [4.28, 5.45, 14.8], [4.6, 2.83, 15.25], [4.72, 0.21, 15.76], [2.54, 1.65, 16.22], [0.37, 3.17, 16.83], [0.6, 0.39, 17.12], [3.5, 3.74, 17.51], [1.3, 5.31, 18.35], [2.86, 0.58, 18.72], [5.72, 4.0, 18.88], [3.6, 5.14, 19.8], [6.09, 1.33, 19.41], [5.53, 4.15, 21.24], [1.44, 3.63, 20.41], [3.85, 2.48, 20.39], [4.16, 9.84, 7.38], [4.42, 7.28, 7.84], [0.81, 10.61, 7.75], [5.03, 12.0, 8.64], [0.27, 7.56, 8.76], [2.97, 10.91, 9.57], [4.75, 6.08, 10.02], [3.24, 8.25, 9.98], [1.0, 9.59, 10.43], [5.21, 10.73, 11.0], [-0.87, 8.1, 11.3], [2.18, 11.55, 12.12], [3.79, 6.85, 12.37], [1.42, 8.21, 12.65], [4.48, 11.6, 13.42], [4.95, 8.96, 13.75], [2.57, 10.16, 14.34], [2.84, 7.62, 14.8], [0.29, 11.48, 14.8], [0.61, 8.86, 15.25], [0.78, 6.24, 15.9], [5.1, 7.7, 16.2], [2.81, 9.08, 16.95], [3.2, 6.4, 17.2], [-0.47, 9.83, 17.58], [3.72, 11.26, 18.05], [5.47, 6.69, 18.69], [1.76, 9.9, 19.2], [0.5, 11.3, 20.78], [1.81, 7.32, 20.13], [-0.39, 8.85, 20.08], [4.09, 10.5, 20.41], [4.24, 7.6, 20.95], [2.21, 0.26, 32.94], [2.26, 2.6, 32.0], [3.88, 0.9, 31.08], [0.78, 11.26, 30.1], [2.26, 1.5, 29.06], [2.44, 11.86, 28.09], [3.9, 2.09, 27.1], [2.24, 0.38, 26.14], [2.29, 2.68, 25.11], [3.9, 0.96, 24.12], [0.67, 3.27, 23.17], [2.31, 1.51, 22.16], [2.35, 8.31, 32.94], [2.41, 10.65, 32.0], [4.02, 8.95, 31.08], [2.35, 7.24, 30.1], [2.4, 9.55, 29.06], [4.01, 7.84, 28.09], [4.05, 10.14, 27.11], [2.39, 8.41, 26.13], [2.45, 10.73, 25.13], [4.03, 9.02, 24.13], [0.8, 11.33, 23.31], [2.31, 9.7, 22.22], [3.92, 4.29, 32.94], [3.98, 6.63, 32.0], [5.59, 4.92, 31.08], [3.92, 3.21, 30.1], [3.97, 5.53, 29.06], [5.58, 3.82, 28.09], [5.62, 6.11, 27.11], [3.94, 4.4, 26.12], [4.0, 6.71, 25.1], [5.59, 4.98, 24.14], [2.37, 7.32, 23.16], [3.97, 5.63, 22.22], [5.49, 0.26, 32.94], [5.54, 2.6, 32.0], [0.6, 0.9, 31.08], [4.06, 11.26, 30.1], [5.54, 1.5, 29.06], [-0.84, 11.86, 28.09], [0.62, 2.09, 27.1], [5.52, 0.38, 26.13], [5.56, 2.68, 25.09], [0.59, 0.97, 24.12], [3.93, 3.25, 23.18], [5.54, 1.58, 22.15], [-0.93, 8.31, 32.94], [-0.87, 10.65, 32.0], [0.74, 8.95, 31.08], [5.63, 7.24, 30.1], [-0.88, 9.55, 29.06], [0.73, 7.84, 28.09], [0.77, 10.14, 27.11], [-0.9, 8.42, 26.13], [-0.87, 10.73, 25.14], [0.76, 9.01, 24.18], [4.08, 11.31, 23.21], [-0.77, 9.65, 22.29], [0.64, 4.29, 32.94], [0.7, 6.63, 32.0], [2.31, 4.92, 31.08], [0.64, 3.21, 30.1], [0.69, 5.53, 29.06], [2.3, 3.82, 28.09], [2.34, 6.11, 27.11], [0.67, 4.4, 26.12], [0.72, 6.7, 25.11], [2.34, 4.98, 24.11], [5.66, 7.31, 23.22], [0.69, 5.66, 22.32]], "relaxed_positions_A": [[1.59, 3.8, 7.38], [1.85, 1.24, 7.84], [4.8, 4.57, 7.75], [2.46, 5.97, 8.64], [4.26, 1.53, 8.76], [0.4, 4.87, 9.57], [2.18, 0.04, 10.02], [0.67, 2.22, 9.98], [4.99, 3.56, 10.43], [2.64, 4.69, 11.0], [3.13, 2.07, 11.3], [-0.38, 5.51, 12.12], [1.22, 0.81, 12.37], [5.41, 2.18, 12.65], [1.91, 5.57, 13.42], [2.38, 2.92, 13.75], [0.01, 4.13, 14.34], [0.27, 1.59, 14.8], [4.28, 5.45, 14.8], [4.6, 2.83, 15.25], [4.71, 0.21, 15.78], [2.54, 1.67, 16.22], [0.37, 3.18, 16.83], [0.58, 0.4, 17.08], [3.5, 3.75, 17.53], [1.31, 5.32, 18.37], [2.79, 0.59, 18.72], [5.71, 3.93, 18.89], [3.62, 5.12, 19.86], [6.13, 1.24, 19.43], [5.49, 4.13, 21.25], [1.43, 3.63, 20.41], [3.85, 2.43, 20.41], [4.16, 9.84, 7.38], [4.42, 7.28, 7.84], [0.81, 10.61, 7.75], [5.03, 12.0, 8.64], [0.27, 7.56, 8.76], [2.97, 10.91, 9.57], [4.75, 6.08, 10.02], [3.24, 8.25, 9.98], [1.0, 9.59, 10.43], [5.21, 10.73, 11.0], [-0.87, 8.1, 11.3], [2.18, 11.55, 12.12], [3.79, 6.85, 12.37], [1.42, 8.21, 12.65], [4.48, 11.6, 13.42], [4.95, 8.96, 13.75], [2.57, 10.16, 14.34], [2.84, 7.62, 14.8], [0.29, 11.48, 14.8], [0.61, 8.86, 15.25], [0.8, 6.25, 15.91], [5.1, 7.7, 16.2], [2.81, 9.08, 16.94], [3.21, 6.41, 17.2], [-0.5, 9.84, 17.56], [3.71, 11.26, 18.06], [5.5, 6.65, 18.68], [1.71, 9.94, 19.12], [0.51, 11.27, 20.8], [1.86, 7.36, 20.14], [-0.36, 8.85, 20.09], [4.05, 10.39, 20.41], [4.3, 7.54, 20.94], [2.21, 0.25, 32.99], [2.27, 2.59, 32.05], [3.88, 0.89, 31.13], [0.79, 11.25, 30.15], [2.26, 1.49, 29.11], [2.45, 11.85, 28.14], [3.91, 2.08, 27.15], [2.24, 0.37, 26.18], [2.29, 2.67, 25.14], [3.9, 0.96, 24.16], [0.67, 3.27, 23.2], [2.31, 1.52, 22.2], [2.36, 8.3, 32.99], [2.41, 10.64, 32.05], [4.03, 8.93, 31.13], [2.36, 7.22, 30.15], [2.41, 9.54, 29.11], [4.02, 7.82, 28.14], [4.05, 10.12, 27.16], [2.4, 8.4, 26.17], [2.45, 10.72, 25.16], [4.04, 9.02, 24.16], [0.8, 11.34, 23.34], [2.32, 9.7, 22.3], [3.92, 4.27, 32.99], [3.98, 6.61, 32.05], [5.6, 4.91, 31.13], [3.92, 3.2, 30.15], [3.97, 5.51, 29.11], [5.59, 3.8, 28.14], [5.62, 6.09, 27.16], [3.95, 4.39, 26.16], [4.0, 6.7, 25.13], [5.61, 4.98, 24.18], [2.38, 7.32, 23.19], [4.01, 5.65, 22.29], [5.49, 0.25, 32.99], [5.55, 2.59, 32.05], [0.6, 0.89, 31.13], [4.07, 11.25, 30.15], [5.54, 1.49, 29.11], [-0.83, 11.85, 28.14], [0.63, 2.08, 27.15], [5.52, 0.37, 26.17], [5.56, 2.67, 25.12], [0.6, 0.96, 24.17], [3.94, 3.27, 23.21], [5.55, 1.58, 22.17], [-0.92, 8.3, 32.99], [-0.87, 10.64, 32.05], [0.75, 8.93, 31.13], [5.64, 7.22, 30.15], [-0.87, 9.54, 29.11], [0.74, 7.82, 28.14], [0.77, 10.12, 27.16], [-0.89, 8.41, 26.18], [-0.86, 10.72, 25.16], [0.76, 9.0, 24.22], [4.08, 11.32, 23.23], [-0.75, 9.67, 22.32], [0.64, 4.27, 32.99], [0.7, 6.61, 32.05], [2.32, 4.91, 31.13], [0.64, 3.2, 30.15], [0.69, 5.51, 29.11], [2.31, 3.8, 28.14], [2.34, 6.1, 27.16], [0.68, 4.38, 26.16], [0.74, 6.69, 25.16], [2.34, 4.97, 24.14], [5.67, 7.32, 23.27], [0.69, 5.65, 22.35]], "largest_force_eV_per_A": 0.022}, "notes_on_the_results": {"warnings": ["The joined cell has rearranged, moving an atom of Cu in Cu₆Sn₅ by 2.5 Å, and another search could end elsewhere.", "The crystals have begun to react or mix, and the values include that. These atoms have lost at least half of their shortest bonds to their own crystal, and are bonded to the other: 1 Cu of Cu₆Sn₅ (from Cu to Si).", "Alone, the slab of Cu₆Sn₅ has rearranged, moving an atom of Cu by 2.7 Å, much as in the joined cell. Its bare levels are that slab's, and the work is measured against it."]}, "run_times": ["structure search with the learned potential PET-MAD and D3 (138 atoms): 333 s on 16 vCPUs (AMD EPYC).", "r²SCAN+rVV10 relaxation of a slab in our DFT code, 7 runs (66 to 138 atoms): 87 to 753 s each on 16 vCPUs (AMD EPYC).", "r²SCAN+rVV10 single point of a slab in our DFT code, 3 runs (138 atoms): 223 to 254 s each on 60 vCPUs (AMD EPYC).", "r²SCAN+rVV10 single point of a slab in our DFT code, 4 runs (66 to 72 atoms): 119 to 240 s each on 16 vCPUs (AMD EPYC)."]}